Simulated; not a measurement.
{"formula": "Rb2Au2ZrTe4", "space_group": "C222", "property": "spin–orbit splittings at the band edges", "method": {"name": "r²SCAN with spin–orbit coupling", "program": "dft", "known_error": "In our tests on 11 semiconductors with no atom heavier than tellurium, r²SCAN's split-off energies were typically 5% under the measured ones (in Carrier and Wei, arXiv:cond-mat/0403409), while its gaps are usually too narrow, and its spin splittings have had only one test against measurement (Sakano et al., arXiv:1205.3005)."}, "notes": ["The bands, and so the gap, were made self-consistent with spin–orbit coupling, with no atom moved.", "Coordinates of k are in the reciprocal axes of the conventional cell.", "The remaining notes are on the crystal's structure and ground state.", "The gap in r²SCAN+rVV10 is typically 20 to 30% too narrow, by our tests."], "structure": {"cell": {"a": 6.363, "b": 14.767, "c": 6.357}, "sites": [["Rb", "4k", 0.25, 0.25, 0.2529], ["Au", "2a", 0, 0, 0], ["Au", "2c", 0.5, 0, 0.5], ["Zr", "2b", 0, 0.5, 0], ["Te", "8l", 0.2496, 0.39, 0.7509]], "relaxed_in": "r²SCAN+rVV10", "starting_structure": "a calculated one from the Open Quantum Materials Database"}, "values": {"r²SCAN_gap_without_the_coupling_eV": 1.43, "r²SCAN_gap_with_the_coupling_eV": 1.43, "valence_top_at": "near k = (0, 0.04, 0.5)", "conduction_bottom_at": "near k = (0, 0, 0.02)", "valence_spin_splitting_meV": 11, "valence_spin_splitting_coefficient_α_eV_Å": 0.3, "conduction_spin_splitting_meV": 11, "conduction_spin_splitting_coefficient_α_eV_Å": 0.27}, "ground_state": {"method": "r²SCAN+rVV10", "program": "dft", "energy_above_hull_meV_per_atom": 3, "magnetic_order": "none"}, "notes_on_the_results": {"notes": ["Without the coupling, neither edge is a threefold level that lies clear of the other bands, so no split-off energy is given.", "Spins at the valence edge: the band's two branches lie 11 meV apart. The edge lies 0.018 Å⁻¹ from the zone-boundary point k = (0, 0, 0.5), where time reversal makes them meet, and 2.3 meV higher than the band there. Near that point they part by 2αk, with a linear coefficient α of 0.30 eV Å along [0 1 0], 0.11 along [1 0 0], and next to nothing at right angles to both. The spins point towards the point or away from it, in a radial pattern. Their component along any one axis makes up at most 87% of their squared length, with each direction of k weighted by its splitting squared. Rashba's pattern makes up 0% of the spins' squared length, with the same weights.", "Spins at the conduction edge: the band's two branches lie 11 meV apart. The edge lies 0.021 Å⁻¹ from Γ, where time reversal makes them meet, and 1.2 meV lower than the band there. Near Γ they part by 2αk, with a linear coefficient α of 0.27 eV Å along [0 0 1], 0.21 along [1 0 0], and next to nothing at right angles to both. The spins turn the opposite way to k as k goes round the point, in Dresselhaus's pattern. Their component along any one axis makes up at most 61% of their squared length, with each direction of k weighted by its splitting squared. Rashba's pattern makes up 0% of the spins' squared length, with the same weights."]}, "run_times": {"this_property": ["r²SCAN single point, 2 runs (9 atoms): 17 s (36 k-points) and 37 s (144 k-points) on 4 vCPUs (Intel Xeon).", "r²SCAN single point with band energies, 3 runs (9 atoms, 36 k-points): from 13 s (bands at 7 k-points) to 32 s (bands at 64 k-points) on 4 vCPUs, summing to 69 s.", "r²SCAN+SOC single point with band energies (9 atoms, 36 k-points, with a search for the band edges over many further k-points): 54 s on 16 vCPUs (AMD EPYC).", "Together these used 23 vCPU-minutes."]}}